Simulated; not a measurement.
{"formula": "CsMn2PdBr8", "space_group": "P-1", "property": "effective masses", "method": {"name": "r²SCAN+U+rVV10 without spin–orbit coupling or phonons, as the bare bands' conductivity masses, averaged over each edge's carriers at 300 K", "program": "The DFT code and BoltzTraP2 26.3.1"}, "notes": ["A carrier's mass is the harmonic mean over directions.", "The distance to the next band is the least at one k-point, among the states within 0.1 eV of the edge.", "The moments are held in their order, which a real crystal may have lost at 300 K. Another order, even of nearly the same energy, can halve or double a heavy mass.", "These masses can depend strongly on the U, and with the same U two codes differed by a quarter in one of our tests. Real carriers in such a crystal may hop as small polarons, which are left out.", "The remaining notes are on the crystal's structure and ground state.", "r²SCAN+U+rVV10 can choose the wrong magnetic order, or give one to a crystal that really has none."], "caution": "Some of these results are doubtful; see the notes after them.", "values": {"electron_mass_mₑ": 2.1, "electron_masses_by_direction_mₑ": {"at 5° from [111]": 0.89, "at 22° from b": 3.8, "at 29° from [10−1]": 33}, "electron_density_of_states_mass_mₑ": 3.9, "effective_density_of_conduction_states_at_300_K_per_cm3": 1.9e+20, "distance_to_the_next_conduction_band_of_its_spin_eV": 0.22, "hole_mass_mₑ": 9.7, "hole_masses_by_direction_mₑ": {"at 7° from [10−1]": 5.1, "at 23° from [111]": 14, "at 24° from [1−11]": 23}, "hole_density_of_states_mass_mₑ": 9.4, "effective_density_of_valence_states_at_300_K_per_cm3": 7.2e+20, "distance_to_the_next_valence_band_of_its_spin_eV": 0.07}, "structure": {"cell": {"a": 6.575, "b": 6.605, "c": 9.346, "alpha": 91.77, "beta": 91.41, "gamma": 117.66}, "sites": [["Cs", "1a", 0, 0, 0], ["Mn", "2i", 0.3437, 0.668, 0.2718], ["Pd", "1b", 0, 0, 0.5], ["Br", "2i", 0.029, 0.3222, 0.6636], ["Br", "2i", 0.291, 0.9606, 0.6552], ["Br", "2i", 0.3332, 0.3007, 0.3372], ["Br", "2i", 0.3339, 0.6716, 0.0105]], "relaxed_in": "r²SCAN+U+rVV10 (U = 1.7 eV on Mn)", "starting_structure": "a calculated one from the Alexandria database"}, "ground_state": {"method": "r²SCAN+U+rVV10", "program": "dft", "energy_above_hull_meV_per_atom": 88, "magnetic_order": "antiferromagnetic", "kind_of_order_is_decided_in_this_method": false}, "notes_on_the_results": {"notes": ["The gap of these bands, 0.53 eV, is well under HSE06's, 1.29, but HSE06 can overstate the gaps of such compounds, so either may be the nearer.", "The real crystal may be a metal, without these band edges.", "The magnetic cell is twice as large as the crystal's primitive cell. That folds the bands, so the next band can be the same one, brought from another wavevector.", "The remaining notes are on the crystal's structure and ground state.", "The crystal's relaxation began in space group P-3 with 12 atoms in the primitive cell, and didn't keep that symmetry.", "The magnetic order is undecided, since the lowest states are too close to rank with confidence.", "Against the structure on which the magnetic orders were first compared, the lowest one's relaxation strains the crystal by up to 4.3% and shifts atoms by up to 0.07 Å.", "The crystal has moments on Pd, which has no U, and in our tests on such compounds the gap in r²SCAN+U+rVV10 was typically a third of HSE06's."], "on_the_method": {"known_error": "We have no test on magnets or on bands as narrow as its holes', whose masses depend strongly on the functional and the U, and whose real carriers often hop as small polarons."}}, "run_times": {"this_property": ["r²SCAN+U+rVV10 single point with band energies, 6 runs (24 atoms, 72 k-points, spin-polarised): from 48 s (bands at 2 k-points) to 5.9 min (bands at 320 k-points) on 16 vCPUs, summing to 18 min.", "BoltzTraP2, band interpolation and Boltzmann transport (24 atoms, 18 bands, 580 irreducible k-points): 8 s on 4 vCPUs (AMD EPYC).", "Together these used 4.7 vCPU-hours."]}}